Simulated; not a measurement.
{"material": "Pm-3m LaSn₃(100) on Pnma Cr₃C(001)", "family": "joints between two conductors", "design": {"substrate": "Cr3C", "film": "LaSn3", "fit": 1}, "method": "One abrupt interface between two stoichiometric slabs in vacuum, at 0 K, with the film strained to the substrate. Indices are on the axes of each space group's standard setting. Each crystal was relaxed beforehand in r²SCAN+rVV10 in VASP. The learned potential PET-MAD ranked its faces and endings, and with D3 chose the arrangement, and but for magnetic metals and some other magnets set the film's thinning and inner displacements and each slab's far face, which DFT holds as they are. r²SCAN+rVV10 in our DFT code (PAW, 480 eV, dipole correction) relaxed up to 6 Å on each side of the interface, and the same atoms of each slab alone, for up to three pairs of endings. The values are those of the pair with the highest work of separation less the cost of its two cuts, which is the potential's less what the bare slabs gain in DFT.", "check_against_measurements": {"summary": "The works were compared with published values for 30 pairs. The 6 pairs of solid elements, whose values rest on estimated surface energies, were 0.27 J/m² off (root mean square), but the 24 of a metal on a carbide, nitride or boride, mostly measured as liquid drops and then raised by 28% (the median by which the solid metals' calculated surface energies exceed their liquids' measured surface tensions), were 1.3 J/m² too high on average, and their differences hardly beat predicting none (1.15 against 1.26 J/m²). The work functions of 41 faces, nearly all of elements, were 0.31 eV off, and 0.11 eV too low on average. Works between other compounds, and the distance, are unchecked. About a fifth of the library was added after this comparison: most of its magnets, ordered alloys and semimetals, every crystal of over 24 atoms, and those with Pr, Nd or a noble gas.", "properties": {"work of separation": {"bar": "missed, with an error in a change of 1.18 J/m², against a bar of 0.45 and 1.44 for predicting no change", "least_change_taken_as_resolved": "1.45 J/m²"}, "contact potential": {"bar": "missed, with an error in a change of 0.41 eV, against a bar of 0.30 and 0.82 for predicting no change", "least_change_taken_as_resolved": "0.45 eV"}}}, "warnings": ["Nothing tests how far the two crystals would react in time, or whether this interface could be grown. Other faces, endings or oxygen contents can give very different values."], "caution": "Some of these results are doubtful; see the notes after them.", "substrate": {"formula": "Cr3C", "space_group": "Pnma", "lattice_lengths_A": [5.187, 6.558, 4.47], "face": "(001)", "cells_in_the_ending": 1, "outer_planes_before_relaxing": "Cr₃, Cr₃ at 0.8 Å, C at 1.2 Å, C at 1.9 Å", "on_the_relaxed_bare_face": "each element's outermost atom lies at a depth of 0.0 Å for Cr and 1.1 Å for C", "bare_work_function_eV": 4.44}, "film": {"formula": "LaSn3", "space_group": "Pm-3m", "lattice_lengths_A": [4.781, 4.781, 4.781], "face": "(100)", "cells_in_the_ending": 1, "outer_planes_before_relaxing": "Sn₂, LaSn at 2.4 Å", "on_the_relaxed_bare_face": "each element's outermost atom lies at a depth of 0.0 Å for Sn and 2.7 Å for La", "note": "The lattice lengths are the unstrained crystal's, and the bare levels the strained film's.", "bare_work_function_eV": 4.48}, "fit": "6 cells of LaSn₃(100) on 4 of Cr₃C(001), with [011] along [010], in 136.1 Å² and 264 atoms; the film is strained by +2.3% and −3.0% in the plane and +0.5% along its normal", "values": {"work_of_separation_J_per_m2": 3.33, "shortest_distance_across_A": 2.56, "contact_potential_eV": 0.04}, "standard_errors": {}, "definitions": {"work_of_separation_J_per_m2": "The energy to part the interface into two relaxed slabs, with the film still strained.", "shortest_distance_across_A": "The shortest distance between an atom of the substrate and one of the film.", "contact_potential_eV": "The film's work function less the substrate's, on the bare faces that join."}, "search": ["the learned potential PET-MAD, with D3's dispersion, relaxed 48 placings of 6 pairs of endings, and has a work of separation of 3.35 J/m² for this one", "Cr₃C ends, before relaxing and in one cell of its face, in Cr₃, Cr₃ at 0.8 Å, C at 1.2 Å, C at 1.9 Å", "LaSn₃ ends, before relaxing and in one cell of its face, in Sn₂, LaSn at 2.4 Å"], "other_endings": ["in the same DFT with Cr₃C ending in C, Cr₃ at 0.4 Å, Cr₃ at 1.2 Å, C at 1.6 Å, which ranks 0.29 J/m² behind: contact potential −0.16 eV and work of separation 2.82 J/m², with a bare work function of 4.64 eV for Cr₃C and Sn–C nearest across (its joined cell's furthest atom, of Sn, moved 1.77 Å; less sure, for a rearranged joined cell)", "in the same DFT with Cr₃C ending in C, Cr₃ at 0.4 Å, Cr₃ at 1.2 Å, C at 1.6 Å and LaSn₃ ending in LaSn, Sn₂ at 2.4 Å, which ranks 0.49 J/m² behind: contact potential −1.32 eV and work of separation 2.61 J/m², with a bare work function of 4.64 eV for Cr₃C, a bare work function of 3.33 eV for LaSn₃ and Sn–Cr nearest across (its joined cell's furthest atom, of Sn, moved 1.96 Å; less sure, for a rearranged joined cell and a slab that may have changed form)"], "bonding": "shortest distance across 2.56 Å (Sn–Cr, the film's atom first); contacts within 1.17 times their covalent radii and 0.7 Å of both atoms' shortest: Sn–Cr 36.7 per nm² at 2.56–3.22 Å", "structure": {"cell_A": [[0.0, 6.558, 0.0], [-20.748, 0.0, 0.0], [0.0, 0.0, 40.32]], "symbols": "C C Cr Cr Cr Cr Cr Cr C C Cr Cr Cr Cr Cr Cr C C Cr Cr Cr Cr Cr Cr C C Cr Cr Cr Cr Cr Cr C C Cr Cr Cr Cr Cr Cr C C Cr Cr Cr Cr Cr Cr C C Cr Cr Cr Cr Cr Cr C C Cr Cr Cr Cr Cr Cr C C Cr Cr Cr Cr Cr Cr C C Cr Cr Cr Cr Cr Cr C C Cr Cr Cr Cr Cr Cr C C Cr Cr Cr Cr Cr Cr C C Cr Cr Cr Cr Cr Cr C C Cr Cr Cr Cr Cr Cr C C Cr Cr Cr Cr Cr Cr C C Cr Cr Cr Cr Cr Cr C C Cr Cr Cr Cr Cr Cr C C Cr Cr Cr Cr Cr Cr C C Cr Cr Cr Cr Cr Cr C C Cr Cr Cr Cr Cr Cr C C Cr Cr Cr Cr Cr Cr C C Cr Cr Cr Cr Cr Cr C C Cr Cr Cr Cr Cr Cr C C Cr Cr Cr Cr Cr Cr La Sn Sn Sn La Sn Sn Sn La Sn Sn Sn La Sn Sn Sn La Sn Sn Sn La Sn Sn Sn La Sn Sn Sn La Sn Sn Sn La Sn Sn Sn La Sn Sn Sn La Sn Sn Sn La Sn Sn Sn La Sn Sn Sn La Sn Sn Sn La Sn Sn Sn La Sn Sn Sn La Sn Sn Sn La Sn Sn Sn", "substrate_atoms": 192, "positions_from_the_learned_potential_A": [[-12.11, 4.92, 6.94], [-13.46, 1.64, 7.77], [-10.48, 4.92, 7.8], [-12.1, 0.28, 7.74], [-12.1, 3.01, 7.74], [-14.63, 0.34, 8.56], [-14.63, 2.94, 8.56], [-13.17, 4.92, 8.5], [-10.99, 1.64, 8.88], [-14.92, 4.92, 9.63], [-12.8, 1.64, 9.89], [-11.34, 6.2, 9.92], [-11.33, 3.64, 9.92], [-13.89, 6.19, 10.78], [-13.88, 3.65, 10.78], [-15.43, 1.64, 10.77], [-12.3, 4.92, 11.19], [-13.62, 1.64, 11.76], [-10.5, 4.92, 12.16], [-12.06, 0.36, 12.19], [-12.06, 2.92, 12.19], [-14.66, 0.36, 13.0], [-14.66, 2.92, 13.0], [-13.1, 4.92, 13.02], [-11.03, 1.64, 13.39], [-14.91, 4.92, 14.03], [-12.84, 1.64, 14.4], [-11.28, 6.2, 14.42], [-11.28, 3.64, 14.42], [-13.88, 6.18, 15.24], [-13.89, 3.66, 15.26], [-15.39, 1.65, 15.23], [-12.31, 4.91, 15.63], [-13.6, 1.61, 16.29], [-10.55, 4.91, 16.71], [-11.98, 0.32, 16.63], [-12.05, 2.94, 16.62], [-14.71, 0.31, 17.43], [-14.65, 2.87, 17.48], [-13.14, 4.96, 17.51], [-10.96, 1.69, 17.71], [-14.94, 4.96, 18.45], [-12.83, 1.37, 18.49], [-11.33, 5.9, 19.13], [-11.36, 3.46, 18.9], [-14.12, 6.12, 19.82], [-13.67, 3.58, 19.43], [-15.09, 1.45, 19.7], [-6.92, 4.92, 6.94], [-8.27, 1.64, 7.77], [-5.29, 4.92, 7.8], [-6.92, 0.28, 7.74], [-6.92, 3.01, 7.74], [-9.45, 0.34, 8.56], [-9.45, 2.94, 8.56], [-7.98, 4.92, 8.5], [-5.8, 1.64, 8.88], [-9.73, 4.92, 9.63], [-7.61, 1.64, 9.89], [-6.15, 6.2, 9.92], [-6.15, 3.64, 9.92], [-8.7, 6.19, 10.78], [-8.7, 3.65, 10.78], [-10.24, 1.64, 10.77], [-7.11, 4.92, 11.19], [-8.44, 1.64, 11.76], [-5.32, 4.92, 12.16], [-6.88, 0.36, 12.19], [-6.88, 2.92, 12.19], [-9.47, 0.36, 13.0], [-9.47, 2.92, 13.0], [-7.91, 4.92, 13.02], [-5.84, 1.64, 13.39], [-9.72, 4.92, 14.03], [-7.65, 1.64, 14.4], [-6.09, 6.2, 14.42], [-6.09, 3.64, 14.42], [-8.72, 6.18, 15.27], [-8.7, 3.64, 15.25], [-10.23, 1.64, 15.27], [-7.15, 4.91, 15.6], [-8.47, 1.62, 16.24], [-5.38, 4.92, 16.57], [-6.87, 0.44, 16.67], [-6.87, 2.84, 16.69], [-9.44, 0.32, 17.55], [-9.38, 2.91, 17.54], [-7.95, 4.9, 17.46], [-5.87, 1.67, 18.01], [-9.71, 4.82, 18.51], [-7.57, 1.6, 19.15], [-6.09, 6.22, 18.73], [-6.32, 3.8, 18.92], [-8.31, 5.96, 19.62], [-8.69, 3.51, 19.7], [-10.25, 1.4, 19.52], [-1.74, 4.92, 6.94], [-3.08, 1.64, 7.77], [-0.11, 4.92, 7.8], [-1.73, 0.28, 7.74], [-1.73, 3.01, 7.74], [-4.26, 0.34, 8.56], [-4.26, 2.94, 8.56], [-2.79, 4.92, 8.5], [-0.61, 1.64, 8.88], [-4.55, 4.92, 9.63], [-2.42, 1.64, 9.89], [-0.96, 6.2, 9.92], [-0.96, 3.64, 9.92], [-3.51, 6.19, 10.78], [-3.51, 3.65, 10.78], [-5.05, 1.64, 10.77], [-1.92, 4.92, 11.19], [-3.25, 1.64, 11.76], [-0.13, 4.92, 12.16], [-1.69, 0.36, 12.19], [-1.69, 2.92, 12.19], [-4.28, 0.36, 13.0], [-4.28, 2.92, 13.0], [-2.72, 4.92, 13.02], [-0.65, 1.64, 13.39], [-4.53, 4.92, 14.03], [-2.46, 1.64, 14.4], [-0.9, 6.2, 14.42], [-0.9, 3.64, 14.42], [-3.5, 6.18, 15.26], [-3.5, 3.65, 15.25], [-5.02, 1.64, 15.24], [-1.93, 4.92, 15.65], [-3.23, 1.68, 16.3], [-0.18, 4.94, 16.75], [-1.66, 0.36, 16.66], [-1.6, 2.95, 16.65], [-4.27, 0.39, 17.43], [-4.37, 2.96, 17.47], [-2.77, 4.87, 17.53], [-0.6, 1.62, 17.83], [-4.59, 4.86, 18.44], [-2.49, 1.91, 18.53], [-0.98, 6.37, 18.96], [-1.0, 3.9, 19.14], [-3.37, 6.17, 19.45], [-3.86, 3.65, 19.87], [-4.77, 1.63, 19.67], [-17.3, 4.92, 6.94], [-18.64, 1.64, 7.77], [-15.67, 4.92, 7.8], [-17.29, 0.28, 7.74], [-17.29, 3.01, 7.74], [-19.82, 0.34, 8.56], [-19.82, 2.94, 8.56], [-18.35, 4.92, 8.5], [-16.17, 1.64, 8.88], [-20.11, 4.92, 9.63], [-17.98, 1.64, 9.89], [-16.52, 6.2, 9.92], [-16.52, 3.64, 9.92], [-19.07, 6.19, 10.78], [-19.07, 3.65, 10.78], [-20.61, 1.64, 10.77], [-17.48, 4.92, 11.19], [-18.81, 1.64, 11.76], [-15.69, 4.92, 12.16], [-17.25, 0.36, 12.19], [-17.25, 2.92, 12.19], [-19.84, 0.36, 13.0], [-19.84, 2.92, 13.0], [-18.28, 4.92, 13.02], [-16.21, 1.64, 13.39], [-20.09, 4.92, 14.03], [-18.03, 1.64, 14.4], [-16.46, 6.2, 14.42], [-16.46, 3.64, 14.42], [-19.08, 6.2, 15.27], [-19.09, 3.65, 15.29], [-20.61, 1.64, 15.27], [-17.53, 4.91, 15.61], [-18.86, 1.68, 16.26], [-15.74, 4.88, 16.58], [-17.24, 0.47, 16.65], [-17.24, 2.85, 16.73], [-19.76, 0.39, 17.59], [-19.82, 2.95, 17.62], [-18.32, 4.93, 17.49], [-16.22, 1.61, 18.03], [-20.09, 5.01, 18.54], [-17.92, 1.68, 19.17], [-16.67, 6.13, 18.74], [-16.4, 3.63, 18.86], [-19.11, 6.34, 19.76], [-18.59, 3.94, 19.64], [-20.62, 1.9, 19.67], [-7.56, 0.21, 33.38], [-7.56, 3.49, 33.37], [-5.83, 1.85, 31.11], [-9.28, 1.85, 31.11], [-7.55, 0.21, 28.77], [-7.55, 3.49, 28.77], [-5.82, 1.85, 26.37], [-9.28, 1.85, 26.37], [-7.45, 0.19, 24.09], [-7.58, 3.51, 24.16], [-6.26, 2.82, 21.46], [-8.98, 1.57, 21.71], [-14.48, 0.21, 33.38], [-14.47, 3.49, 33.37], [-12.74, 1.85, 31.11], [-16.2, 1.85, 31.11], [-14.47, 0.21, 28.77], [-14.47, 3.49, 28.77], [-12.74, 1.85, 26.37], [-16.2, 1.85, 26.37], [-14.47, 0.35, 23.63], [-14.48, 3.61, 24.14], [-12.5, 1.58, 21.15], [-16.26, 2.9, 21.49], [-11.02, 3.49, 33.38], [-11.02, 0.21, 33.37], [-9.29, 5.13, 31.11], [-12.74, 5.13, 31.11], [-11.01, 3.49, 28.77], [-11.01, 0.21, 28.77], [-9.28, 5.13, 26.37], [-12.74, 5.13, 26.37], [-11.07, 3.35, 24.06], [-11.03, 0.1, 24.16], [-9.54, 5.03, 21.78], [-12.54, 4.8, 21.54], [-0.65, 0.21, 33.38], [-0.64, 3.49, 33.37], [-19.66, 1.85, 31.11], [-2.37, 1.85, 31.11], [-0.64, 0.21, 28.77], [-0.64, 3.49, 28.77], [-19.66, 1.85, 26.37], [-2.37, 1.85, 26.37], [-0.66, 0.23, 23.91], [-0.68, 3.47, 24.24], [-19.07, 1.69, 21.74], [-2.25, 1.68, 21.19], [-17.94, 3.49, 33.38], [-17.93, 0.21, 33.37], [-16.2, 5.13, 31.11], [-19.66, 5.13, 31.11], [-17.93, 3.49, 28.77], [-17.93, 0.21, 28.77], [-16.2, 5.13, 26.37], [-19.66, 5.13, 26.37], [-17.96, 3.59, 24.11], [-17.88, 0.28, 24.17], [-16.68, 5.94, 21.3], [-20.2, 4.58, 21.62], [-4.1, 3.49, 33.38], [-4.1, 0.21, 33.37], [-2.37, 5.13, 31.11], [-5.82, 5.13, 31.11], [-4.1, 3.49, 28.77], [-4.1, 0.21, 28.77], [-2.37, 5.13, 26.37], [-5.82, 5.13, 26.37], [-4.08, 3.47, 23.89], [-4.06, 0.21, 24.15], [-2.28, 5.06, 21.56], [-5.66, 5.93, 21.31]], "relaxed_positions_A": [[-12.11, 4.92, 6.94], [-13.46, 1.64, 7.77], [-10.48, 4.92, 7.8], [-12.1, 0.28, 7.74], [-12.1, 3.01, 7.74], [-14.63, 0.34, 8.56], [-14.63, 2.94, 8.56], [-13.17, 4.92, 8.5], [-10.99, 1.64, 8.88], [-14.92, 4.92, 9.63], [-12.8, 1.64, 9.89], [-11.34, 6.2, 9.92], [-11.33, 3.64, 9.92], [-13.89, 6.19, 10.78], [-13.88, 3.65, 10.78], [-15.43, 1.64, 10.77], [-12.3, 4.92, 11.19], [-13.62, 1.64, 11.76], [-10.5, 4.92, 12.16], [-12.06, 0.36, 12.19], [-12.06, 2.92, 12.19], [-14.66, 0.36, 13.0], [-14.66, 2.92, 13.0], [-13.1, 4.92, 13.02], [-11.03, 1.64, 13.39], [-14.91, 4.92, 14.03], [-12.84, 1.64, 14.4], [-11.28, 6.2, 14.42], [-11.28, 3.64, 14.42], [-13.86, 6.19, 15.22], [-13.88, 3.65, 15.22], [-15.41, 1.65, 15.24], [-12.32, 4.91, 15.63], [-13.61, 1.61, 16.28], [-10.54, 4.92, 16.7], [-11.99, 0.31, 16.63], [-12.09, 2.95, 16.61], [-14.72, 0.3, 17.41], [-14.65, 2.89, 17.46], [-13.12, 4.97, 17.51], [-10.95, 1.71, 17.62], [-14.95, 4.93, 18.45], [-12.88, 1.35, 18.5], [-11.28, 5.88, 19.2], [-11.4, 3.44, 18.89], [-14.07, 6.07, 19.79], [-13.72, 3.58, 19.45], [-15.15, 1.48, 19.68], [-6.92, 4.92, 6.94], [-8.27, 1.64, 7.77], [-5.29, 4.92, 7.8], [-6.92, 0.28, 7.74], [-6.92, 3.01, 7.74], [-9.45, 0.34, 8.56], [-9.45, 2.94, 8.56], [-7.98, 4.92, 8.5], [-5.8, 1.64, 8.88], [-9.73, 4.92, 9.63], [-7.61, 1.64, 9.89], [-6.15, 6.2, 9.92], [-6.15, 3.64, 9.92], [-8.7, 6.19, 10.78], [-8.7, 3.65, 10.78], [-10.24, 1.64, 10.77], [-7.11, 4.92, 11.19], [-8.44, 1.64, 11.76], [-5.32, 4.92, 12.16], [-6.88, 0.36, 12.19], [-6.88, 2.92, 12.19], [-9.47, 0.36, 13.0], [-9.47, 2.92, 13.0], [-7.91, 4.92, 13.02], [-5.84, 1.64, 13.39], [-9.72, 4.92, 14.03], [-7.65, 1.64, 14.4], [-6.09, 6.2, 14.42], [-6.09, 3.64, 14.42], [-8.71, 6.19, 15.24], [-8.7, 3.64, 15.23], [-10.26, 1.64, 15.3], [-7.15, 4.92, 15.6], [-8.44, 1.63, 16.24], [-5.34, 4.92, 16.55], [-6.88, 0.4, 16.68], [-6.86, 2.88, 16.68], [-9.43, 0.35, 17.52], [-9.4, 2.93, 17.52], [-7.94, 4.89, 17.44], [-5.89, 1.67, 18.0], [-9.72, 4.83, 18.51], [-7.68, 1.62, 18.99], [-6.12, 6.22, 18.75], [-6.32, 3.81, 18.87], [-8.26, 5.95, 19.62], [-8.62, 3.57, 19.68], [-10.35, 1.35, 19.46], [-1.74, 4.92, 6.94], [-3.08, 1.64, 7.77], [-0.11, 4.92, 7.8], [-1.73, 0.28, 7.74], [-1.73, 3.01, 7.74], [-4.26, 0.34, 8.56], [-4.26, 2.94, 8.56], [-2.79, 4.92, 8.5], [-0.61, 1.64, 8.88], [-4.55, 4.92, 9.63], [-2.42, 1.64, 9.89], [-0.96, 6.2, 9.92], [-0.96, 3.64, 9.92], [-3.51, 6.19, 10.78], [-3.51, 3.65, 10.78], [-5.05, 1.64, 10.77], [-1.92, 4.92, 11.19], [-3.25, 1.64, 11.76], [-0.13, 4.92, 12.16], [-1.69, 0.36, 12.19], [-1.69, 2.92, 12.19], [-4.28, 0.36, 13.0], [-4.28, 2.92, 13.0], [-2.72, 4.92, 13.02], [-0.65, 1.64, 13.39], [-4.53, 4.92, 14.03], [-2.46, 1.64, 14.4], [-0.9, 6.2, 14.42], [-0.9, 3.64, 14.42], [-3.49, 6.19, 15.23], [-3.48, 3.65, 15.22], [-5.03, 1.64, 15.25], [-1.93, 4.93, 15.66], [-3.23, 1.67, 16.29], [-0.16, 4.94, 16.74], [-1.69, 0.34, 16.66], [-1.6, 2.96, 16.65], [-4.28, 0.37, 17.45], [-4.36, 2.96, 17.45], [-2.74, 4.83, 17.54], [-0.58, 1.6, 17.75], [-4.58, 4.9, 18.41], [-2.52, 1.93, 18.5], [-0.99, 6.42, 18.95], [-0.93, 3.97, 19.19], [-3.4, 6.25, 19.43], [-3.87, 3.76, 19.88], [-4.8, 1.69, 19.67], [-17.3, 4.92, 6.94], [-18.64, 1.64, 7.77], [-15.67, 4.92, 7.8], [-17.29, 0.28, 7.74], [-17.29, 3.01, 7.74], [-19.82, 0.34, 8.56], [-19.82, 2.94, 8.56], [-18.35, 4.92, 8.5], [-16.17, 1.64, 8.88], [-20.11, 4.92, 9.63], [-17.98, 1.64, 9.89], [-16.52, 6.2, 9.92], [-16.52, 3.64, 9.92], [-19.07, 6.19, 10.78], [-19.07, 3.65, 10.78], [-20.61, 1.64, 10.77], [-17.48, 4.92, 11.19], [-18.81, 1.64, 11.76], [-15.69, 4.92, 12.16], [-17.25, 0.36, 12.19], [-17.25, 2.92, 12.19], [-19.84, 0.36, 13.0], [-19.84, 2.92, 13.0], [-18.28, 4.92, 13.02], [-16.21, 1.64, 13.39], [-20.09, 4.92, 14.03], [-18.03, 1.64, 14.4], [-16.46, 6.2, 14.42], [-16.46, 3.64, 14.42], [-19.08, 6.19, 15.24], [-19.09, 3.65, 15.26], [-20.63, 1.64, 15.28], [-17.52, 4.92, 15.61], [-18.83, 1.66, 16.26], [-15.71, 4.89, 16.57], [-17.24, 0.41, 16.65], [-17.26, 2.88, 16.7], [-19.77, 0.37, 17.56], [-19.8, 2.94, 17.57], [-18.3, 4.93, 17.47], [-16.25, 1.6, 18.01], [-20.09, 5.04, 18.54], [-18.04, 1.7, 19.01], [-16.66, 6.12, 18.76], [-16.42, 3.61, 18.82], [-19.0, 6.32, 19.72], [-18.6, 3.94, 19.63], [-20.69, 1.96, 19.61], [-7.56, 0.17, 33.47], [-7.55, 3.45, 33.45], [-5.82, 1.81, 31.2], [-9.28, 1.81, 31.2], [-7.55, 0.17, 28.85], [-7.55, 3.45, 28.85], [-5.82, 1.81, 26.45], [-9.28, 1.81, 26.45], [-7.54, 0.16, 24.11], [-7.53, 3.46, 24.26], [-6.34, 2.94, 21.41], [-9.02, 1.59, 21.63], [-14.47, 0.17, 33.47], [-14.47, 3.45, 33.45], [-12.74, 1.81, 31.2], [-16.19, 1.81, 31.2], [-14.46, 0.17, 28.85], [-14.46, 3.45, 28.85], [-12.74, 1.81, 26.45], [-16.19, 1.81, 26.45], [-14.38, 0.2, 23.73], [-14.47, 3.47, 24.3], [-12.54, 1.58, 21.17], [-16.25, 3.0, 21.47], [-11.02, 3.45, 33.47], [-11.01, 0.17, 33.45], [-9.28, 5.09, 31.2], [-12.73, 5.09, 31.2], [-11.01, 3.45, 28.85], [-11.01, 0.17, 28.85], [-9.28, 5.09, 26.45], [-12.74, 5.09, 26.45], [-11.03, 3.32, 24.06], [-11.0, 0.07, 24.31], [-9.47, 5.05, 21.81], [-12.46, 4.78, 21.49], [-0.64, 0.17, 33.47], [-0.64, 3.45, 33.45], [-19.66, 1.81, 31.2], [-2.36, 1.81, 31.2], [-0.63, 0.17, 28.85], [-0.63, 3.45, 28.85], [-19.65, 1.81, 26.45], [-2.36, 1.81, 26.45], [-0.64, 0.24, 23.91], [-0.65, 3.48, 24.37], [-19.05, 1.69, 21.64], [-2.26, 1.75, 21.18], [-17.93, 3.45, 33.47], [-17.93, 0.17, 33.45], [-16.2, 5.09, 31.2], [-19.65, 5.09, 31.2], [-17.92, 3.45, 28.85], [-17.92, 0.17, 28.85], [-16.19, 5.09, 26.45], [-19.65, 5.09, 26.45], [-17.96, 3.51, 24.16], [-17.87, 0.21, 24.23], [-16.65, 6.04, 21.35], [-20.12, 4.58, 21.68], [-4.1, 3.45, 33.47], [-4.1, 0.17, 33.45], [-2.37, 5.09, 31.2], [-5.82, 5.09, 31.2], [-4.09, 3.45, 28.85], [-4.09, 0.17, 28.85], [-2.36, 5.09, 26.45], [-5.82, 5.09, 26.45], [-4.04, 3.46, 23.79], [-4.07, 0.18, 24.28], [-2.2, 5.12, 21.49], [-5.6, 6.05, 21.35]], "largest_force_eV_per_A": 0.058}, "notes_on_the_results": {"warnings": ["The joined cell has rearranged, moving an atom of Sn in LaSn₃ by 1.3 Å, and another search could end elsewhere.", "The crystals have begun to react or mix, and the values include that. These atoms have lost at least half of their shortest bonds to their own crystal, and are bonded to the other: 2 Cr of Cr₃C (from C to Sn)."]}, "run_times": ["structure search with the learned potential PET-MAD and D3 (264 atoms): 768 s on 16 vCPUs (AMD EPYC).", "r²SCAN+rVV10 relaxation of a slab in our DFT code, 3 runs (264 atoms): 1,146 to 2,744 s each on 60 vCPUs (AMD EPYC, Intel Xeon).", "r²SCAN+rVV10 single point of a slab in our DFT code, 3 runs (264 atoms): 428 to 1,023 s each on 60 vCPUs (AMD EPYC, Intel Xeon).", "r²SCAN+rVV10 relaxation of a slab in our DFT code, 4 runs (72 to 192 atoms): 166 to 2,903 s each on 16 vCPUs (Intel Xeon).", "r²SCAN+rVV10 single point of a slab in our DFT code, 4 runs (72 to 192 atoms): 113 to 643 s each on 16 vCPUs (Intel Xeon)."]}